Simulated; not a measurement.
{"formula": "Ag10Si3S11", "space_group": "P-1", "property": "orbital make-up of the electronic states", "method": {"name": "r²SCAN, with Löwdin's projections of the states", "program": "our DFT code", "known_error": "In our tests on 61 crystals, our DFT code and VASP agreed within 0.05 eV on a centre and 1 point on a share nine times in ten, but another choice of orbitals often changes a share by 10 to 60% of itself, and typically moves a centre by 0.1 eV, or by 0.3 for an early metal's d and 0.7 for a metal's p."}, "notes": ["Our DFT code projects the states on free atoms' orbitals, made orthogonal by Löwdin's method, and our own script averages over energy, so counts and shares are approximate.", "A shell's centre is the mean energy of the middle 80% of its filled states, over all its element's atoms, and its marks are the means around their 10% and 90% points. Its count includes its share of the bonds, so a formally empty shell has one too.", "Energies are from the valence-band top, and states are counted down to −12 eV, or −17 for Si 3p and S 3p. A shell may have gaps between its marks, so its centre is a mean and needn't be a level. Weight in a distant band can pull a mark far out, and the centre too.", "The shares of the highest filled and the lowest empty state are means over any states that are degenerate with them. Those within 0.3 eV can differ, since a flatter band nearby can outweigh that state.", "The remaining notes are on the crystal's structure and ground state.", "r²SCAN puts Cu's and Ag's filled d levels too high, so such a compound's gap is typically 0.6 to 1.1 eV too narrow, and can close."], "caution": "Some of these results are doubtful; see the notes after them.", "structure": {"cell": {"a": 6.433, "b": 12.389, "c": 13.569, "alpha": 68.7, "beta": 80.06, "gamma": 79.15}, "sites": [["Ag", "2i", 0.0087, 0.2668, 0.3129], ["Ag", "2i", 0.0588, 0.687, 0.4706], ["Ag", "2i", 0.1143, 0.9625, 0.6534], ["Ag", "2i", 0.2051, 0.5852, 0.0357], ["Ag", "2i", 0.2349, 0.4007, 0.8316], ["Ag", "2i", 0.2864, 0.8375, 0.1225], ["Ag", "2i", 0.2851, 0.3615, 0.6297], ["Ag", "2i", 0.3278, 0.0234, 0.9009], ["Ag", "2i", 0.3916, 0.9674, 0.2989], ["Ag", "2i", 0.3367, 0.7308, 0.8108], ["Si", "2i", 0.1938, 0.1793, 0.0639], ["Si", "2i", 0.3024, 0.5137, 0.3021], ["Si", "2i", 0.4845, 0.2094, 0.4604], ["S", "2i", 0.0168, 0.5258, 0.6647], ["S", "2i", 0.0312, 0.3285, 0.1049], ["S", "2i", 0.1053, 0.0175, 0.1782], ["S", "2i", 0.1111, 0.2021, 0.911], ["S", "2i", 0.1945, 0.8639, 0.5141], ["S", "2i", 0.285, 0.1564, 0.609], ["S", "2i", 0.3232, 0.6796, 0.3084], ["S", "2i", 0.3954, 0.1718, 0.3365], ["S", "2i", 0.4704, 0.4962, 0.1577], ["S", "2i", 0.4705, 0.8186, 0.9456], ["S", "2i", 0.4819, 0.3963, 0.4295]], "relaxed_in": "r²SCAN", "starting_structure": "a calculated one from the Materials Project"}, "values": {"filled_shells": {"Ag 4d": {"electrons_per_atom": 9.8, "centre_eV": -3.44, "lower_mark_eV": -4.8, "upper_mark_eV": -1.9}, "Si 3p": {"electrons_per_atom": 2.2, "centre_eV": null, "lower_mark_eV": null, "upper_mark_eV": -2.6}, "S 3p": {"electrons_per_atom": 4.8, "centre_eV": -3.38, "lower_mark_eV": -6.1, "upper_mark_eV": -0.8}}, "shares_within_0.3_eV_of_the_valence_band_top_percent": {"S 3p": 62, "Ag 4d": 32, "Si 3p": 1, "the rest": 6}, "shares_within_0.3_eV_of_the_conduction_band_bottom_percent": {"S 3p": 14, "Ag 4d": 8, "Si 3p": 1, "the rest": 77}, "shares_of_the_highest_filled_state_percent": {"S 3p": 64, "Ag 4d": 31, "the rest": 5}, "shares_of_the_lowest_empty_state_percent": {"S 3p": 9, "Ag 4d": 9, "Si 3p": 1, "the rest": 81}}, "ground_state": {"method": "r²SCAN", "program": "our DFT code", "energy_above_hull_meV_per_atom": 0, "magnetic_order": "none"}, "notes_on_the_results": {"notes": ["Part of Si 3p lies far down, among the s bands, which pull its lower mark down to −13.4 eV, and can pull its centre too, which comes out at −7.51 eV, so neither is given as a value.", "The rest of the states lies in shells that aren't named, such as most elements' outer s, or in no orbital, as between the atoms. At the conduction-band bottom it is so large that the named shells are a poor description. Most metals' empty p shells aren't projected on, so their neighbours' counts and shares take in part of that weight.", "The remaining notes are on the crystal's structure and ground state.", "The crystal's relaxation moved far from the starting structure."]}, "run_times": {"this_property": ["Our DFT code, r²SCAN single point with density of states (48 atoms, 36 k-points, 225-point k-mesh for the density of states): 8.7 min on 16 vCPUs (AMD EPYC)."]}}